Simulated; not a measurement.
{"material": "amorphous As₄₈Se₅₂", "nominal_atomic_percent": {"As": 48.0, "Se": 52.0}, "how_its_cells_were_made": "A learned potential (a NEP) cooled 6 melts of about 100 atoms (starting temperature 1200 K) at 0.7 K/ps, under 0.3 GPa, and another, PET-MAD, annealed them. VASP, in r²SCAN+rVV10 without spin, then relaxed each glass's atoms and volume at 0 K. The melts were cooled under a load, which was chosen to bring six trial glasses near their measured densities. So fast a quench leaves more disorder than a real glass has, and the composition may really crystallise or unmix.", "cell": "Number 4 of 6. One cell's values scatter about the glass's.", "atoms_in_the_cell": {"As": 48, "Se": 52}, "structure": {"method": "A learned potential's quench, last relaxed in r²SCAN+rVV10 by our DFT code.", "cubic_cell_side_angstrom": 14.258, "positions_angstrom": {"As": [[2.61, 6.82, 1.1], [10.42, 8.27, 0.42], [6.3, 11.52, 6.81], [10.56, 2.2, 13.97], [1.33, 14.06, 2.73], [4.08, 12.78, 2.66], [2.16, 8.98, 8.53], [10.83, 5.91, 5.27], [4.09, 5.24, 13.52], [12.26, 5.29, 7.2], [12.68, 10.59, 1.84], [13.64, 13.9, 1.16], [4.07, 6.98, 6.55], [10.75, 9.47, 5.64], [8.52, 12.43, 11.85], [11.4, 13.48, 9.6], [13.0, 10.64, 8.35], [8.71, 6.53, 11.95], [13.78, 4.86, 10.3], [6.81, 4.5, 7.71], [14.03, 2.77, 12.83], [6.46, 13.11, 8.83], [5.64, 11.98, 13.95], [5.4, 0.12, 5.7], [6.35, 2.34, 10.3], [10.29, 3.87, 7.85], [9.45, 2.81, 1.91], [0.65, 2.03, 3.63], [6.08, 3.96, 1.98], [2.21, 8.13, 12.26], [11.12, 5.98, 12.6], [0.2, 1.74, 7.32], [6.19, 5.97, 0.48], [9.4, 13.8, 2.03], [0.19, 12.6, 4.37], [3.33, 1.44, 12.36], [2.58, 2.44, 5.21], [3.77, 5.31, 4.01], [4.3, 1.66, 9.04], [13.62, 7.33, 10.0], [0.7, 13.09, 10.49], [8.21, 9.53, 2.75], [13.58, 7.03, 3.04], [12.34, 12.76, 2.97], [0.89, 9.48, 5.56], [2.87, 10.48, 11.74], [3.25, 9.33, 6.33], [7.75, 7.72, 6.05]], "Se": [[9.73, 3.77, 5.46], [1.25, 3.8, 6.74], [7.45, 13.11, 5.38], [0.54, 10.77, 11.19], [7.93, 4.82, 13.52], [14.18, 11.7, 0.32], [11.48, 4.41, 10.8], [1.24, 10.57, 3.45], [4.18, 12.25, 5.9], [13.24, 1.4, 5.24], [4.19, 13.52, 9.52], [9.37, 0.05, 10.6], [6.86, 13.8, 12.92], [0.1, 12.67, 8.19], [8.51, 8.54, 13.26], [12.26, 5.07, 3.51], [9.53, 7.52, 2.58], [8.83, 5.66, 8.47], [1.85, 8.92, 0.3], [7.67, 1.23, 1.69], [10.68, 10.64, 0.43], [0.44, 5.09, 12.51], [4.63, 0.76, 3.52], [11.8, 11.49, 6.42], [3.87, 7.55, 2.99], [6.13, 4.88, 4.23], [3.67, 3.85, 2.01], [10.61, 14.06, 14.2], [2.41, 2.4, 10.37], [3.97, 10.03, 9.65], [12.31, 7.98, 11.86], [0.78, 5.47, 1.91], [2.74, 6.61, 8.5], [6.35, 12.02, 2.01], [8.98, 9.4, 7.29], [11.82, 7.33, 8.39], [5.64, 4.6, 9.82], [0.49, 7.13, 5.17], [1.65, 1.94, 14.07], [11.36, 11.11, 10.07], [12.69, 2.96, 0.57], [5.12, 3.0, 12.82], [4.45, 7.28, 12.13], [6.04, 7.74, 7.76], [7.15, 11.27, 10.19], [3.67, 13.25, 0.31], [6.55, 9.12, 4.44], [10.61, 1.19, 3.28], [12.95, 14.08, 11.36], [2.16, 0.52, 6.63], [7.4, 2.2, 7.98], [9.79, 10.91, 3.98]]}}, "density": {"method": "The volume that VASP's r²SCAN+rVV10 gave after the learned potential's quench.", "known_error": "It was about 4% under the measured density in 32 chalcogenide glasses and films.", "g_per_cm3": 4.41}, "thermal_conductivity": {"method": "Calculated by the harmonic theory of Allen and Feldman, in r²SCAN+rVV10 without spin, by our plane-wave PAW DFT code. That relaxed the cell's atoms again at its volume, to 0.003 eV/Å, and found its force constants by perturbation theory, at 300 eV and Γ. They were interpolated to 4×4×4 wavevectors, with the long-ranged forces of the Born charges. A mode's diffusivity sums its couplings to the others by the heat flux, and we gave that sum's delta function a Gaussian's standard deviation of 0.41 meV, which is four spacings of the lower half of the modes. The modes have Bose–Einstein statistics, and the structure is frozen at every temperature. Anharmonicity, the long free paths of sound waves, any electrons' heat and a film's interfaces are left out.", "known_error": "It usually reads low, and it failed its check on changes. For about 35 chalcogenide glasses and films at room temperature, it gave a median of about 0.75 of the measured value, and 0.6 to 1.15 for eight in ten. Most bulk selenides read about 0.7, as did Ge₂Sb₂Te₅, the best-measured film, while one laboratory's films and two Te-rich glasses mostly read high. It followed the changes among bulk Ge–Ga–Se glasses, but among like tellurides it did worse than assuming none. Other temperatures are unchecked, and many such glasses soften or crystallise below 600 K.", "at_300_k_w_per_m_k": 0.139, "along_x_y_and_z_at_300_k_w_per_m_k": [0.157, 0.114, 0.145], "by_temperature_w_per_m_k": {"100 K": 0.123, "150 K": 0.132, "200 K": 0.136, "250 K": 0.138, "300 K": 0.139, "400 K": 0.14, "500 K": 0.141, "600 K": 0.141}}, "dielectric_response": {"method": "Perturbation theory in r²SCAN+rVV10 by our DFT code, on one shifted k-point, with the ions' part from the harmonic modes at Γ. One soft mode can dominate that part in a cell.", "known_error": "These weren't checked against measurements, and defect levels in a quenched cell's gap can inflate them. In 99 chalcogenide cells the electronic constant was a median 6% above that of a method in VASP, and the static one 9%.", "electronic_dielectric_constant": 8.25, "static_dielectric_constant": 10.9, "mean_born_charges_e": {"As": 1.26, "Se": -1.16}}, "run_times": ["r²SCAN+rVV10 relaxation, perturbation theory with a field and Allen–Feldman sums in our DFT code (100 atoms): 1,004 s on 16 vCPUs (AMD EPYC)."]}